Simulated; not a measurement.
{"material": "amorphous Al₇₂Ti₁₉Mg₉ oxide", "family": "silicate glasses and oxynitrides", "design": {"base": "Al", "second": "Mg", "second_percent": 9, "third": "Ti", "third_percent": 19, "fourth": null, "fourth_percent": 0, "nitrogen": 0}, "nominal_atomic_percent": {"Al": 28.24, "Mg": 3.53, "O": 60.78, "Ti": 7.45}, "method": "One cell of this glass, which learned potentials quenched from the melt and DFT then relaxed. One cell's values scatter about the glass's. Springs kept the hot anions from pairing. So fast a quench leaves more disorder than a real glass has, and the composition may really crystallise or unmix. VASP then calculated the cells in r²SCAN+rVV10 at one k-point, without spin. A learned potential proposes how the ions follow a strain or a field, and directions in which it slides are pinned. That can leave one cell's modulus a fifth too high. The moduli are Voigt's averages, an upper bound. Neighbours are counted within 1.32 times the cation's usual distance to its three nearest anions, and their means are over the cations. The mean bond length averages each kind of bond's median. The formation energy is from the elements' crystals and molecules, with no correction. The electrons' responses are plain r²SCAN's. The spectrum is of independent electrons on a finer mesh, with the empty bands raised by HSE06's shift. Tauc's line is fitted where α is 30,000 to 200,000 per cm, and no gap is given where it ends well below the cells' lowest transitions. The index is at 633 nm, from ε∞ in a finite field, with that spectrum's dispersion.", "check_against_measurements": {"summary": "Against measurements on dense films and bulk glasses of oxides and oxynitrides, this method's mean error, and its root-mean-square error in a change, were: density 1% low and 5% (45 cases); Young's modulus 18% low and 21% (29 cases); index 1% high and 3% (34 cases); dielectric constant κ 3% low and 37% (76 cases); Tauc gap 13% low and 23% (31 cases, and 1 with no value). Over amorphous materials of all sorts, they were 1% high and 2% for 50 bond lengths, and 1% high and 13% for 53 coordination numbers. No formation energy or thermal conductivity was compared.", "properties": {"density": {"bar": "met", "least_change_taken_as_resolved": "12%"}, "Young's modulus": {"bar": "missed, with an error in a change of 21% (23% among films), against a bar of 11% and 64% for predicting no change", "least_change_taken_as_resolved": "26%"}, "refractive index": {"bar": "missed, with an error in a change of 4.1% among films, against a bar of 3.5% and 19% for predicting no change", "least_change_taken_as_resolved": "7%"}, "dielectric constant κ": {"bar": "missed, with an error in a change of 37% (45% among films), against a bar of 15% and 90% for predicting no change", "least_change_taken_as_resolved": "45%"}, "Tauc gap": {"bar": "missed, with an error in a change of 23%, against a bar of 9% and 39% for predicting no change", "least_change_taken_as_resolved": "26%"}, "mean bond length": {"bar": "missed, with an error in a change of 2.7% among films, against a bar of 2% and 22% for predicting no change", "least_change_taken_as_resolved": "4%"}, "mean coordination number": {"bar": "missed, with an error in a change of 13% (15% among films), against a bar of 10% and 69% for predicting no change", "least_change_taken_as_resolved": "17%"}}}, "atoms_in_the_cell": {"Al": 28, "Mg": 3, "O": 59, "Ti": 7}, "density_g_per_cm3": 3.197, "youngs_modulus_gpa": 150.137, "mean_coordination": 4.658, "mean_bond_length_angstrom": 1.848, "formation_energy_ev_per_atom": -3.225, "bulk_modulus_gpa": 121.683, "shear_modulus_gpa": 57.996, "failures": [], "structure_from_the_learned_potential": {"cubic_cell_side_angstrom": 10.3, "positions_angstrom": {"Al": [[7.192, 4.914, 6.087], [4.945, 8.268, 2.894], [0.413, 1.704, 8.509], [4.093, 8.056, 7.69], [9.832, 6.171, 7.522], [0.558, 9.274, 1.327], [5.244, 6.696, 5.64], [7.623, 6.584, 3.397], [5.135, 5.137, 8.262], [7.658, 0.146, 5.139], [5.358, 6.807, 0.274], [1.381, 7.453, 9.36], [0.737, 6.646, 2.961], [7.738, 3.45, 3.217], [10.046, 1.257, 3.905], [9.371, 2.281, 1.07], [8.523, 7.724, 9.924], [2.179, 4.086, 7.56], [1.785, 6.804, 6.246], [8.576, 2.778, 6.246], [7.179, 4.945, 0.688], [3.179, 5.813, 3.743], [4.82, 0.713, 6.641], [2.002, 9.82, 3.628], [1.911, 9.615, 6.868], [2.068, 1.933, 1.433], [6.385, 1.593, 0.814], [7.092, 8.944, 7.206]], "Mg": [[4.968, 0.886, 3.233], [8.412, 0.138, 9.808], [7.78, 9.638, 2.38]], "O": [[5.531, 5.192, 6.583], [7.652, 5.067, 2.464], [4.718, 6.707, 8.947], [3.397, 2.023, 2.653], [5.731, 7.956, 6.827], [1.495, 1.293, 4.388], [5.334, 0.191, 1.209], [2.863, 1.028, 0.104], [0.704, 3.08, 1.231], [5.077, 2.683, 0.294], [1.385, 9.104, 5.219], [1.845, 5.828, 9.767], [9.916, 7.08, 9.056], [7.797, 8.878, 8.788], [1.65, 6.253, 4.534], [9.978, 1.235, 10.014], [8.085, 3.863, 4.905], [6.63, 0.134, 3.791], [2.974, 3.656, 0.836], [6.723, 7.955, 2.733], [9.192, 2.461, 2.91], [1.732, 2.821, 8.682], [4.396, 1.584, 5.142], [2.356, 3.466, 5.934], [7.216, 6.71, 0.209], [3.558, 6.804, 6.374], [1.126, 5.437, 7.265], [4.4, 1.617, 8.068], [9.325, 9.919, 3.721], [10.296, 7.372, 6.328], [3.719, 4.185, 8.398], [7.981, 0.961, 1.271], [9.34, 7.05, 3.756], [6.537, 0.24, 6.592], [6.903, 6.284, 4.948], [0.796, 0.354, 7.558], [3.727, 9.555, 3.267], [10.27, 5.853, 1.571], [1.109, 0.484, 2.121], [6.229, 2.71, 2.475], [2.07, 8.034, 7.817], [7.014, 3.116, 6.994], [6.488, 4.53, 9.244], [4.503, 6.94, 3.982], [1.778, 8.748, 0.175], [5.35, 5.245, 1.191], [4.39, 9.218, 9.11], [2.35, 5.918, 2.214], [9.4, 2.723, 7.801], [7.058, 1.555, 9.334], [8.278, 8.904, 5.853], [3.665, 9.672, 6.687], [9.186, 8.876, 0.82], [8.408, 5.314, 7.281], [1.06, 8.399, 2.82], [3.86, 4.196, 3.717], [4.46, 7.961, 1.21], [8.962, 1.361, 5.374], [8.32, 3.583, 0.334]], "Ti": [[4.49, 3.689, 1.856], [9.826, 8.434, 4.88], [3.641, 2.489, 9.347], [7.65, 3.12, 8.738], [3.006, 2.572, 4.572], [1.395, 4.926, 0.922], [3.846, 9.655, 0.361]]}}, "structure_relaxed_by_dft": {"cubic_cell_side_angstrom": 10.306, "positions_angstrom": {"Al": [[7.183, 4.926, 6.077], [4.94, 8.273, 2.889], [0.41, 1.705, 8.52], [4.097, 8.063, 7.692], [9.835, 6.17, 7.522], [0.58, 9.271, 1.315], [5.239, 6.702, 5.632], [7.624, 6.599, 3.39], [5.144, 5.143, 8.265], [7.653, 0.163, 5.168], [5.363, 6.811, 0.273], [1.393, 7.449, 9.358], [0.722, 6.645, 2.954], [7.736, 3.456, 3.218], [10.037, 1.276, 3.945], [9.381, 2.273, 1.082], [8.542, 7.721, 9.934], [2.187, 4.095, 7.571], [1.784, 6.804, 6.247], [8.574, 2.801, 6.268], [7.184, 4.947, 0.689], [3.168, 5.815, 3.745], [4.815, 0.72, 6.641], [1.994, 9.829, 3.612], [1.912, 9.624, 6.866], [2.079, 1.928, 1.431], [6.388, 1.581, 0.821], [7.095, 8.945, 7.216]], "Mg": [[4.973, 0.886, 3.239], [8.425, 0.129, 9.824], [7.795, 9.652, 2.407]], "O": [[5.528, 5.2, 6.584], [7.653, 5.073, 2.466], [4.724, 6.713, 8.949], [3.413, 2.028, 2.647], [5.733, 7.962, 6.822], [1.487, 1.315, 4.377], [5.328, 0.189, 1.222], [2.881, 1.033, 0.094], [0.708, 3.074, 1.246], [5.091, 2.683, 0.291], [1.381, 9.129, 5.215], [1.872, 5.829, 9.773], [9.934, 7.076, 9.059], [7.811, 8.874, 8.796], [1.637, 6.258, 4.535], [9.997, 1.226, 10.033], [8.065, 3.858, 4.909], [6.639, 0.144, 3.808], [2.986, 3.649, 0.821], [6.724, 7.974, 2.732], [9.193, 2.463, 2.921], [1.731, 2.824, 8.685], [4.394, 1.585, 5.139], [2.381, 3.478, 5.944], [7.224, 6.713, 0.208], [3.556, 6.812, 6.372], [1.124, 5.437, 7.266], [4.42, 1.63, 8.066], [9.351, 9.936, 3.73], [10.303, 7.379, 6.33], [3.726, 4.193, 8.409], [7.989, 0.953, 1.279], [9.338, 7.062, 3.749], [6.532, 0.238, 6.613], [6.896, 6.293, 4.937], [0.794, 0.355, 7.565], [3.727, 9.562, 3.269], [10.271, 5.862, 1.545], [1.158, 0.462, 2.102], [6.228, 2.714, 2.477], [2.068, 8.041, 7.809], [7.008, 3.124, 7.013], [6.497, 4.54, 9.25], [4.494, 6.944, 3.975], [1.8, 8.741, 0.167], [5.353, 5.247, 1.191], [4.398, 9.222, 9.116], [2.329, 5.898, 2.219], [9.389, 2.715, 7.83], [7.057, 1.53, 9.347], [8.288, 8.926, 5.861], [3.665, 9.682, 6.701], [9.209, 8.878, 0.817], [8.414, 5.314, 7.254], [1.067, 8.393, 2.809], [3.858, 4.202, 3.713], [4.455, 7.959, 1.208], [8.953, 1.376, 5.401], [8.304, 3.562, 0.347]], "Ti": [[4.495, 3.685, 1.858], [9.837, 8.445, 4.889], [3.651, 2.492, 9.352], [7.629, 3.102, 8.756], [3.005, 2.581, 4.569], [1.389, 4.921, 0.913], [3.846, 9.655, 0.362]]}}, "run_times": ["melt and quench on the learned potential PET-MAD-S 1.6 (with VASP's single points, to correct its pressure), 6 runs (97 to 100 atoms): 2,871 to 7,190 s each on 4 vCPUs (AMD EPYC, Intel Xeon).", "r²SCAN+rVV10 relaxation in VASP, 6 runs (97 to 100 atoms): 343 to 1,206 s each on 16 vCPUs (AMD EPYC, Intel Xeon).", "r²SCAN response to a field in VASP, 4 runs (99 to 100 atoms): 580 to 1,589 s each on 16 vCPUs (AMD EPYC, Intel Xeon).", "r²SCAN+rVV10 force constants in VASP, 4 runs (99 to 100 atoms): 494 to 685 s each on 16 vCPUs (AMD EPYC).", "r²SCAN+rVV10 elastic constants in VASP, 6 runs (97 to 100 atoms): 590 to 1,050 s each on 16 vCPUs (AMD EPYC).", "HSE06 levels in VASP, 4 runs (99 to 100 atoms): 133 to 196 s each on 16 vCPUs (AMD EPYC).", "r²SCAN optical spectrum in VASP, 4 runs (99 to 100 atoms): 324 to 632 s each on 16 vCPUs (AMD EPYC, Intel Xeon)."]}